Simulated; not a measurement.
{"formula": "Rb4K2Hg2O", "space_group": "C2/m", "property": "band gap", "method": {"name": "HSE06, without phonons or spin–orbit coupling", "program": "dft", "known_error": "In our tests HSE06 closed several narrow gaps, of up to 0.3 eV, and an optical one of 0.75 eV. A zero can also be false where the real crystal has a lower symmetry."}, "notes": ["The calculation keeps the crystal's symmetry, so it could miss a gap that needs orbitals or charges to order, or atoms to pair."], "caution": "Some of these results are doubtful; see the notes after them.", "values": {"band_gap_eV": 0.0}, "structure": {"cell": {"a": 13.278, "b": 8.57, "c": 7.904, "beta": 66.83}, "sites": [["Rb", "8j", 0.0966, 0.2272, 0.7381], ["K", "4i", 0.1652, 0, 0.0915], ["Hg", "4i", 0.3923, 0, 0.6537], ["O", "2a", 0, 0, 0]], "relaxed_in": "r²SCAN", "starting_structure": "a calculated one from the Alexandria database"}, "ground_state": {"method": "r²SCAN", "program": "dft", "energy_above_hull_meV_per_atom": 42, "band_gap_eV": 0.0, "band_gap_with_spin_orbit_eV": 0.0, "magnetic_order": "ferromagnetic", "kind_of_order_is_decided_in_this_method": false}, "notes_on_the_results": {"notes": ["HSE06 loses the moments that r²SCAN has, so its result is for a state without any.", "The remaining notes are on the crystal's structure and ground state.", "The crystal's relaxation moved far from the starting structure.", "The magnetic order is undecided, since no order with opposed spins was tried. DFT often gives a metal weak moments that the real one lacks, so this one's may not be real."]}, "run_times": {"this_property": ["HSE06 single point with band energies (9 atoms, 48 k-points, bands at 7 k-points, spin-polarised): 60 s on 32 vCPUs (Intel Xeon)."]}}